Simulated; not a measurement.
{"formula": "C11H16N6O6", "space_group": "P-1", "property": "effective masses", "method": {"name": "r²SCAN+rVV10 without spin–orbit coupling or phonons, as the bare bands' conductivity masses, averaged over each edge's carriers at 300 K", "program": "The DFT code and BoltzTraP2 26.3.1"}, "notes": ["A carrier's mass is the harmonic mean over directions.", "The distance to the next band is the least at one k-point, among the states within 0.1 eV of the edge.", "A density-of-states mass gives the effective density of states at 300 K, and can lie under the conductivity mass where a band isn't parabolic.", "Values are capped at 50 mₑ. A heavier mass is only rough, and the interpolation's noise can make it far too light.", "Coordinates of k are in the reciprocal axes of the conventional cell.", "The remaining notes are on the crystal's structure and ground state.", "In a crystal of molecules, the gap in r²SCAN+rVV10 was typically 35 to 45% narrower than by G₀W₀ in our tests."], "structure": {"cell": {"a": 6.714, "b": 8.905, "c": 12.134, "alpha": 94.92, "beta": 105.34, "gamma": 95.62}, "sites": [["C", "2i", 0.0728, 0.0148, 0.2617], ["C", "2i", 0.0884, 0.0932, 0.17], ["C", "2i", 0.1066, 0.0932, 0.3702], ["C", "2i", 0.1411, 0.2508, 0.1867], ["C", "2i", 0.1588, 0.251, 0.3882], ["C", "2i", 0.1615, 0.329, 0.0862], ["C", "2i", 0.1784, 0.3295, 0.2962], ["C", "2i", 0.1903, 0.332, 0.5059], ["C", "2i", 0.2744, 0.5444, 0.83], ["C", "2i", 0.3765, 0.7763, 0.7678], ["C", "2i", 0.3777, 0.7625, 0.9549], ["H", "2i", 0.0349, 0.8924, 0.2482], ["H", "2i", 0.0627, 0.0327, 0.0853], ["H", "2i", 0.0936, 0.0331, 0.4423], ["H", "2i", 0.1273, 0.7473, 0.4307], ["H", "2i", 0.1724, 0.3412, 0.8687], ["H", "2i", 0.18, 0.3476, 0.7223], ["H", "2i", 0.2213, 0.4515, 0.3089], ["H", "2i", 0.2502, 0.5214, 0.0396], ["H", "2i", 0.2781, 0.6261, 0.4573], ["H", "2i", 0.2929, 0.5656, 0.6634], ["H", "2i", 0.3672, 0.801, 0.6], ["H", "2i", 0.399, 0.7759, 0.1274], ["H", "2i", 0.3761, 0.1942, 0.6634], ["H", "2i", 0.3991, 0.7978, 0.3461], ["H", "2i", 0.4523, 0.9661, 0.698], ["H", "2i", 0.4736, 0.9442, 0.0791], ["O", "2i", 0.1207, 0.2605, 0.9892], ["O", "2i", 0.1393, 0.2549, 0.5803], ["O", "2i", 0.2297, 0.4754, 0.111], ["O", "2i", 0.2648, 0.4698, 0.5278], ["O", "2i", 0.2741, 0.7331, 0.4433], ["O", "2i", 0.4875, 0.8323, 0.2979], ["N", "2i", 0.2045, 0.3988, 0.8045], ["N", "2i", 0.3045, 0.6125, 0.9361], ["N", "2i", 0.3134, 0.6232, 0.7449], ["N", "2i", 0.4013, 0.8517, 0.6827], ["N", "2i", 0.4134, 0.8318, 0.0601], ["N", "2i", 0.4138, 0.8467, 0.8735]], "relaxed_in": "r²SCAN+rVV10", "starting_structure": "a measured one from the Crystallography Open Database"}, "values": {"electron_mass_mₑ": 12, "electron_masses_by_direction_mₑ": {"at 6° from c": 7.2, "at 6° from the normal to the ac plane": 13, "at 12° from a": 34}, "electron_density_of_states_mass_mₑ": 9.9, "effective_density_of_conduction_states_at_300_K_per_cm3": 7.8e+20, "conduction_bottom_at": "near k = (0.16, −0.29, 0.2)", "distance_to_the_next_conduction_band_eV": 0.0, "hole_mass_mₑ": 13, "hole_masses_by_direction_mₑ": {"at 3° from a": 6.6, "at 4° from b": 16, "at 3° from the normal to the ab plane": "over 50"}, "hole_density_of_states_mass_mₑ": 8.9, "effective_density_of_valence_states_at_300_K_per_cm3": 6.7e+20, "valence_top_at": "zone-boundary point k = (0, 0.5, 0)", "distance_to_the_next_valence_band_eV": 0.0}, "ground_state": {"method": "r²SCAN+rVV10", "program": "dft", "energy_above_hull_meV_per_atom": 101, "magnetic_order": "none"}, "notes_on_the_results": {"notes": ["Holes, whose edge lies at the zone-boundary point k = (0, 0.5, 0): 6.63 mₑ at 3° from a, 15.5 at 4° from b and 74 at 3° from the normal to the ab plane, with a harmonic mean of 13.1. Their density-of-states mass, with all bands and valleys, is 8.91 mₑ. At the edge's own wavevector, the next band lies 0.07 eV lower. Among the states within 0.1 eV of the edge, that vertical distance falls to zero.", "The remaining notes are on the crystal's structure and ground state.", "Its volume ends 9% smaller than in the measured structure from which it began. The calculation leaves out thermal and zero-point expansion."], "on_the_method": {"known_error": "We have no test on crystals of molecules or on bands as narrow as its electrons' and holes', whose masses depend strongly on the functional, and whose real carriers often hop as small polarons."}}, "run_times": {"this_property": ["r²SCAN+rVV10 single point with band energies, 6 runs (78 atoms, 18 k-points): from 7 s (bands at 1 k-point) to 2.0 min (bands at 320 k-points) on 16 vCPUs, summing to 5.6 min.", "BoltzTraP2, band interpolation and Boltzmann transport (78 atoms, 11 bands, 455 irreducible k-points): 7 s on 4 vCPUs (AMD EPYC).", "Together these used 90 vCPU-minutes."]}}